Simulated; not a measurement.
{"formula": "LaRhSi2", "space_group": "P2_1/m", "property": "electric field gradients and quadrupole couplings", "method": {"name": "r²SCAN", "program": "dft", "known_error": "In our tests on 74 crystals, 83 quadrupole couplings of various elements lay typically 10% from the measured ones, and within 25% four times in five, though small ones can be far off."}, "notes": ["The gradients are for atoms at rest. Vzz is the tensor's principal value of largest size. A coupling is the size of eQVzz/h, for the isotope's tabulated quadrupole moment Q (Stone, IAEA, INDC(NDS)-0833, 2021). A site's number counts its element's sites in the structure's order."], "caution": "Some of these results are doubtful; see the notes after them.", "values": {"sites": {"La": {"Vzz_1e21_V_per_m2": 1.7, "asymmetry": 0.37, "Vzz_axis": "along a", "isotope": "139La", "quadrupole_coupling_size_MHz": 8.46, "highest_NQR_line_MHz": 1.79}, "Rh": {"Vzz_1e21_V_per_m2": -5.52, "asymmetry": 0.61}, "Si1": {"Vzz_1e21_V_per_m2": 3.1, "asymmetry": 0.79}, "Si2": {"Vzz_1e21_V_per_m2": -2.23, "asymmetry": 0.37}}}, "structure": {"cell": {"a": 4.518, "b": 4.131, "c": 8.378, "beta": 101.63}, "sites": [["La", "2e", 0.0819, 0.25, 0.1965], ["Rh", "2e", 0.376, 0.25, 0.6124], ["Si", "2e", 0.4645, 0.25, 0.9125], ["Si", "2e", 0.8303, 0.25, 0.5122]], "relaxed_in": "r²SCAN", "starting_structure": "a guess, made by putting other elements into another crystal's structure, and relaxing or resizing it with learned potentials"}, "ground_state": {"method": "r²SCAN", "program": "dft", "energy_above_hull_meV_per_atom": 18, "magnetic_order": "none"}, "notes_on_the_results": {"notes": ["At Rh, Si1 and Si2, a coarser mesh of k-points may change the gradient by up to a quarter, or by 0.04 × 10²¹ V/m² where it is small.", "The remaining notes are on the crystal's structure and ground state.", "Another structure of this formula, one built by analogy with a form of PrRhSi₂, in space group Cmcm, lies 13 meV per atom below the crystal."]}, "run_times": {"this_property": ["r²SCAN single point with electric field gradients, 2 runs (8 atoms): 14 s (1,188 k-points) and 25 s (2,520 k-points) on 16 vCPUs (AMD EPYC)."]}}